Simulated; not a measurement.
{"material": "amorphous Sn₅₂Zn₃₂W₁₆ oxide", "nominal_atomic_percent": {"O": 64.79, "Sn": 18.31, "W": 5.63, "Zn": 11.27}, "how_its_cells_were_made": "The learned potential PET-MAD-S 1.6 cooled 6 melts of about 100 atoms (starting temperature 3100 to 3500 K) at 68 to 78 K/ps, with its pressure corrected to DFT's, to 45% of their starting temperature, and then to 300 K in a few ps. VASP, in r²SCAN+rVV10 without spin, then relaxed each glass's atoms and volume at 0 K. Springs kept the hot anions from pairing. So fast a quench leaves more disorder than a real glass has, and the composition may really crystallise or unmix.", "cell": "Number 1 of 6. One cell's values scatter about the glass's.", "atoms_in_the_cell": {"O": 65, "Sn": 18, "W": 6, "Zn": 11}, "structure": {"method": "A learned potential's quench, last relaxed in r²SCAN+rVV10 by our DFT code.", "cubic_cell_side_angstrom": 10.865, "positions_angstrom": {"O": [[4.23, 10.71, 6.65], [6.65, 9.42, 8.05], [0.72, 4.13, 2.47], [0.44, 10.83, 3.63], [6.89, 5.07, 7.46], [2.77, 8.71, 4.67], [8.65, 4.34, 2.17], [5.86, 2.74, 6.43], [6.83, 0.45, 6.13], [3.8, 3.53, 5.05], [9.05, 2.4, 5.89], [2.76, 3.49, 10.8], [9.86, 2.25, 3.46], [3.78, 8.29, 7.21], [10.46, 9.66, 10.46], [1.81, 0.77, 9.41], [0.1, 4.23, 10.79], [0.46, 1.75, 1.18], [4.88, 0.27, 9.29], [2.23, 5.49, 4.07], [1.97, 6.84, 1.36], [8.9, 2.15, 0.92], [5.45, 6.94, 8.63], [2.38, 5.9, 9.41], [6.18, 9.56, 2.2], [9.7, 4.3, 8.08], [3.85, 10.74, 3.4], [7.74, 8.67, 10.8], [3.8, 5.21, 7.2], [6.13, 3.02, 0.85], [5.66, 9.03, 4.98], [6.78, 6.21, 2.73], [7.12, 0.39, 0.16], [2.07, 9.97, 1.13], [4.19, 7.81, 2.68], [10.64, 7.0, 10.31], [6.47, 6.37, 0.14], [7.84, 4.22, 10.0], [9.26, 10.54, 5.04], [2.13, 8.77, 9.65], [5.65, 6.5, 5.41], [9.02, 5.62, 5.14], [8.18, 6.67, 8.87], [2.67, 2.39, 2.76], [10.63, 6.66, 7.58], [1.08, 2.98, 5.08], [1.38, 3.59, 8.5], [7.26, 1.75, 8.52], [0.17, 1.24, 7.11], [0.0, 8.53, 2.23], [2.06, 0.54, 5.52], [4.52, 4.26, 2.45], [9.01, 10.51, 2.28], [4.02, 0.86, 0.88], [5.18, 4.39, 9.56], [9.57, 9.38, 7.92], [3.72, 2.31, 7.92], [8.31, 8.26, 3.39], [4.55, 8.84, 10.46], [7.78, 7.78, 6.28], [6.74, 4.18, 4.57], [9.99, 1.54, 9.52], [1.41, 9.48, 7.22], [10.6, 8.31, 4.85], [6.81, 1.97, 3.19]], "Sn": [[5.78, 7.99, 6.84], [7.49, 2.26, 10.39], [0.86, 2.4, 10.17], [7.54, 6.73, 4.48], [8.8, 5.77, 7.07], [1.01, 8.37, 0.49], [6.57, 4.16, 2.55], [4.12, 2.74, 1.26], [0.27, 5.36, 9.05], [3.2, 10.52, 10.4], [5.32, 4.62, 6.08], [10.63, 1.22, 5.14], [3.57, 7.53, 9.06], [5.49, 1.15, 7.57], [9.23, 8.26, 9.55], [3.35, 4.1, 8.77], [7.26, 2.15, 5.11], [6.26, 9.79, 9.98]], "W": [[2.76, 9.83, 6.08], [2.35, 3.71, 4.05], [6.65, 5.49, 9.5], [9.9, 9.34, 3.53], [4.84, 9.28, 3.39], [10.05, 3.21, 2.03]], "Zn": [[0.07, 10.74, 8.61], [10.8, 8.33, 6.69], [2.43, 7.18, 3.23], [1.66, 5.06, 0.93], [2.02, 1.81, 7.2], [7.12, 7.74, 1.56], [7.25, 0.42, 2.15], [9.9, 0.34, 0.69], [2.03, 0.42, 2.58], [8.13, 9.92, 6.57], [9.34, 2.37, 7.82]]}}, "density": {"method": "The volume that VASP's r²SCAN+rVV10 gave after the learned potential's quench.", "known_error": "It was 4% from the measured density (root mean square) in 45 oxide glasses and dense films.", "g_per_cm3": 6.47}, "thermal_conductivity": {"method": "Calculated by the harmonic theory of Allen and Feldman, in r²SCAN+rVV10 without spin, by our plane-wave PAW DFT code. That relaxed the cell's atoms again at its volume, to 0.003 eV/Å, and found its force constants by perturbation theory, at 500 eV and Γ. They were interpolated to 4×4×4 wavevectors, with the long-ranged forces of the Born charges. A mode's diffusivity sums its couplings to the others by the heat flux, and we gave that sum's delta function a Gaussian's standard deviation of 1 meV, which is four spacings of the lower half of the modes. The modes have Bose–Einstein statistics, and the structure is frozen at every temperature. Anharmonicity, the long free paths of sound waves, any electrons' heat and a film's interfaces are left out.", "known_error": "It usually reads low, and it failed its check on films. For about 55 bulk oxide glasses at room temperature, it gave a median 0.8 of the measured value, and 0.65 to 1.1 for eight in ten. About a quarter of those were measured as diffusivities, which we multiplied by our own heat capacities. For 19 oxide and nitride films the median was 0.8 too, but that range was 0.5 to 1.6, and it predicted the changes between one laboratory's films no better than assuming none. In–Zn and In–Ga–Zn oxides read 0.45 to 0.75, and no oxide of Hf or Zr could be checked. Other temperatures are nearly unchecked, and the cold values can be much lower still, as Si₃N₄'s was at 100 K.", "cautions": ["Some of these results are doubtful; see the notes after them."], "at_300_k_w_per_m_k": 0.737, "along_x_y_and_z_at_300_k_w_per_m_k": [0.716, 0.734, 0.761], "by_temperature_w_per_m_k": {"100 K": 0.419, "150 K": 0.548, "200 K": 0.635, "250 K": 0.695, "300 K": 0.737, "400 K": 0.789, "500 K": 0.818, "600 K": 0.836}, "notes_on_the_results": {"cautions": ["In this cell, the Bragg reflections are near or over our limit for a glass, so there may be some crystalline order."]}}, "dielectric_response": {"method": "Perturbation theory in r²SCAN+rVV10 by our DFT code, on a shifted 2×2×2 mesh, with the ions' part from the harmonic modes at Γ. One soft mode can dominate that part in a cell.", "known_error": "These weren't themselves checked against measurements. In 356 oxide cells both constants were a median 2% above those of a method in VASP, whose static constant erred by about 25% against measured oxides. That one was 1.6 to 1.8 times too high for five of nine films with much La or Zr, and only 0.4 to 0.6 of the four highest measured constants, those of Nb₂O₅, SrTa₂O₆, LaLuO₃ and a bismuth borate.", "electronic_dielectric_constant": 4.16, "static_dielectric_constant": 16.2, "mean_born_charges_e": {"O": -2.07, "Sn": 4.14, "W": 5.62, "Zn": 2.38}}, "run_times": ["r²SCAN+rVV10 relaxation, perturbation theory with a field and Allen–Feldman sums in our DFT code (100 atoms): 630 s on 16 vCPUs (AMD EPYC)."]}